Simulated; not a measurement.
{"formula": "AgTaO3", "space_group": "R-3c", "property": "point defect", "of": {"defect": "W on Ta's site"}, "method": {"name": "r²SCAN supercell at one k-point, searched from several starting structures in PBEsol, relaxed in VASP, given its energies by single points in our DFT code, corrected for its size, and set against HSE06's band edges", "program": "VASP 6.6.1 for the supercells' structures, with our DFT code for their energies, our DFT code for the band edges and the permittivity, and pydefect 0.10.1 for the correction", "known_error": "Twenty donors' levels were 0.15 eV from measured ones on average, but the seven deeper than 0.1 eV were 0.4 off and the worst 1.4; formation energies were 0.5 eV off for Schottky and Frenkel pairs, nearly all in halides, and a like calculation of neutral oxygen vacancies was 0.8 eV off. All those tests but the oxygen vacancies' had VASP's energies for the supercells, and not our DFT code's. The cells weren't relaxed again in our DFT code, which would usually change the energies only slightly. A capture's relaxation and emission peak are more sensitive to that."}, "notes": ["Each charge's spin was chosen at a k-point that splits degenerate levels, and in PBEsol unless another came close there, so a higher one may be the true one. Only the nearest neighbours are listed, so longer bonds may be left out. In such a compound of Ta, HSE06's gap may be too wide as well as too narrow, and the levels' depths err with it. The edges' error also passes into the formation energies of charged states, and of those with a shallow or localised carrier.", "Spin–orbit coupling is left out, though it is strong in the 5d shell of W, so any level or spin that involves that shell is less sure.", "The remaining notes are on the crystal's structure and ground state.", "r²SCAN puts Cu's and Ag's filled d levels too high, so such a compound's gap is typically 0.8 to 1.5 eV too narrow, and can close."], "caution": "Some of these results are doubtful; see the notes after them.", "values": {"host_band_gap_eV": 3.37, "stable_charges": [1, 0, -2], "further_charges_may_be_stable": true, "transition_levels": [{"charges": "+1/0", "above_valence_band_eV": 3.01, "below_conduction_band_eV": 0.37, "kind": "electron localised at the defect"}, {"charges": "0/-2", "above_valence_band_eV": 3.27, "below_conduction_band_eV": 0.1}], "formation_energy_with_fermi_level_at_valence_band_top_eV": {"+1": -1.24, "0": 1.76, "-1": 5.1, "-2": 8.3}, "formation_energy_with_fermi_level_in_mid_gap_eV": 0.44, "growth_for_these_energies": {"chemical_potentials_from_elements_at_0_K_eV": {"W": -8.28, "Ta": -9.98}, "in_equilibrium_with": ["solid Ag₂Ta₄O₁₁ from the Materials Project", "solid Ag₃O from the Materials Project", "solid Ag₂WO₄ from the Materials Project"]}, "unpaired_electrons": {"+1": 0, "0": 1, "-2": 3}, "capture_of_a_carrier": {"charge_before": 0, "captures": "hole", "zero_phonon_line_eV": 3.01, "relaxation_energy_eV": 0.74, "mean_phonon_energy_meV": 88, "huang_rhys_factor": 8.4, "classical_barrier_to_nonradiative_capture_eV": 1.74, "emission_peak_if_radiative_eV": 2.27, "emission_width_at_300_K_eV": 0.62}}, "structure": {"cell": {"a": 5.522, "c": 13.763}, "sites": [["Ag", "6a", 0, 0, 0.25], ["Ta", "6b", 0, 0, 0], ["O", "18e", 0.442, 0, 0.25]], "relaxed_in": "r²SCAN", "starting_structure": "a calculated one from the Materials Project"}, "ground_state": {"method": "r²SCAN", "program": "our DFT code", "energy_above_hull_meV_per_atom": 0, "magnetic_order": "none"}, "notes_on_the_results": {"notes": ["Charges from +1 to −3 were calculated, in a supercell of 60 atoms whose images lie 9.6 Å apart. There, at one mean-value k-point, away from Γ, VASP relaxed 18 defect structures with PBEsol, and then, with r²SCAN, the best at each charge that the defect held. A relaxation stops, often at its first step in the second functional, once it is predicted to gain under 4 meV more in the first or 8 meV in the second, and that gain is counted. One that runs out of steps may have up to 50 meV left. The size correction (after Kumagai and Oba) uses a static permittivity taken as over 200. In our DFT code's perturbation theory with r²SCAN a polar vibration is too near zero in frequency to fix the permittivity, and that vibration is taken as real and very soft.", "Aligned by the mean electrostatic potential, HSE06's valence-band top lies 0.84 eV below r²SCAN's, and its conduction-band bottom 0.28 eV above r²SCAN's, whose gap is 2.25 eV with the supercell's settings. These values leave out spin–orbit coupling, which narrows the ground state's gap by 0.06 eV. Unless it is said below, a deep level stays put while those edges move, so its depth changes by that edge's shift.", "The formation energies and levels are from single points in our DFT code with r²SCAN, at the same k-point, on the structures that VASP relaxed: the perfect cell's and the defect's at charges of +1, 0, −1 and −2, and also as the trapped electron distorts it. The elements' energies are our DFT code's too, as the chemical potentials are. The structures, the spins, the orbitals that decide which states count and the relaxation that follows a capture are VASP's. So are r²SCAN's own gap and band edges above, and the energy by which the perfect crystal traps a carrier, which therefore compares only roughly with the energies here. Any other structure's energy is VASP's, plus the two codes' difference at the nearest of those charges.", "At the level (+1/0) the electron is localised on a single W (one with 6 O neighbours). Its energy is taken from the orbital that it fills, in the distorted cell with that orbital empty, since r²SCAN would spread it out, and moves with the conduction-band bottom from r²SCAN to HSE06. The level (0/−2) takes more than one electron at once, but there the charge −1 lies 0.06 eV higher, so near that a negative U isn't shown.", "At a charge of +1, it has 6 O at 1.92 to 1.94 Å, where Ta had 6 O at 1.99 Å. At a charge of −2, with three unpaired electrons and 63% of the atoms' spin on one W, it has 6 O at 2.02 Å, where Ta had 6 O at 1.99 Å. At a charge of 0 the defect has the localised electron. 62% of its orbital is on one W. The W's 6 bonds to O, of 1.92 to 1.94 Å, change by between −0.02 and +0.07 Å.", "By these energies the crystal can't form from O₂ at 1000 K and 1 bar (−1.10 eV for O), so the growth that needs the least of that gas is taken, whether or not it is the best.", "At a charge of 0 the defect can capture a hole from the valence-band top, which frees 3.01 eV. The atoms then move, by 1.6 amu^½ Å in mass-weighted distance, and give 0.74 eV to phonons, so the emission peaks at 2.27 eV. Of that relaxation, 0.36 eV is the correction for the cell's size, mostly for the ions' polarisation beyond it. The motion and its forces are only those within the cell. By the forces that set off that motion, the phonons' mean energy is 88 meV, and so the Huang–Rhys factor is 8.4. That makes the band 0.60 eV wide at half its height in the cold, and 0.62 eV at 300 K. The two states' parabolas cross 1.7 eV up, which is the classical barrier to capture without light. Any error in HSE06's gap passes into these energies. Stiff modes rule the phonons' mean energy, so the Huang–Rhys factor is a lower bound. This isn't the light of a transition within W's own d or f shells, which wasn't calculated. The hole is taken from its band's edge, though by this method it first traps itself in this crystal, by 0.57 eV, which would lower the zero-phonon line by as much. In our tests in GaN, this method's emission peaks were 0.15 to 0.9 eV too low.", "Where W has a partly filled d or f shell, its levels are less sure, since r²SCAN misplaces such a shell. That near the conduction-band bottom, and at so high a charge, (0/−2) may not lie in the gap at all, given the error of the correction for the cell's size.", "With the Fermi level less than 1.24 eV above the valence-band top its energy is below zero, so it would form until it had pushed the Fermi level back."]}, "run_times": {"this_property": ["Our DFT code, HSE06 single point with band energies (10 atoms, 4×4×4 k-mesh, bands at 2 k-points): 22 s on 16 vCPUs (AMD EPYC).", "Our DFT code, r²SCAN single point with band energies (10 atoms, 196 k-points, bands at 4 k-points): 9 s on 4 vCPUs (AMD EPYC).", "Our DFT code, r²SCAN DFPT Γ-point phonons, permittivity and Born charges with their ground state (10 atoms, 5×5×5 k-mesh, further k-points of its own for the field's response): 20 s on 16 vCPUs (AMD EPYC).", "Our DFT code, r²SCAN DFPT Γ-point phonons with their ground state (10 atoms, 8×8×8 k-mesh): 35 s on 16 vCPUs (AMD EPYC).", "pydefect, finite-size charge corrections, 27 runs: 2 to 4 s each on 4 vCPUs, summing to 59 s.", "Our DFT code, r²SCAN single point, 6 runs (60 atoms, 1 k-point): from 27 s (charged cell) to 2.0 min (spin-polarised, charged cell) on 4 vCPUs (Intel Xeon), summing to 7.1 min.", "Our DFT code, r²SCAN single point with band energies (10 atoms, 196 k-points, bands at 16 k-points): 20 s on 4 vCPUs (Intel Xeon).", "Its runs, timed or not, include those on the perfect crystal, and any on an element, but not those behind its hull of competing phases."]}}